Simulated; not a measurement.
{"formula": "Yb4Rh7Sb6", "space_group": "Im-3m", "property": "relaxed structure and formation energy", "method": {"name": "r²SCAN", "program": "dft", "known_error": "On compounds other than oxides and halides in our tests, it missed measured formation enthalpies by 0.06 eV per atom and volumes by 1.6% on average. Its competing phases and elements may have used any of our builds. Put on one zero, their energies agreed within 0.13 meV per atom in nine of ten, but about one magnetic run in fifty ended in another state."}, "notes": ["A learned potential took the relaxation's first steps, and DFT finished it. No distortion of lower symmetry was looked for, except any that an order of spins or orbitals brings, so the crystal may be unstable against one.", "The values with spin–orbit coupling rest on a further run, with no atom moved and the spins started along c. All the others leave it out.", "The hull is built from a list of measured and predicted phases of these elements, in the same method. Most of those were relaxed by a learned potential and then loosely by DFT, which in a few left the potential's cell as it was.", "In our tests the cohesive energies of 22 transition metals missed by 0.4 eV per atom on average, and a compound carries its elements' errors in proportion.", "A label such as Rh1 counts that element's sites, in the structure's order.", "The formation energy is relative to fcc Yb, fcc Rh and rhombohedral Sb.", "Our list of phases has no other structure of this formula, so none was compared.", "r²SCAN binds trivalent Yb too weakly, by about 0.6 eV for each Yb atom beyond its usual error, and divalent YbCl₂ by 0.4, in our tests against measurement."], "caution": "Some of these results are doubtful; see the notes after them.", "values": {"formation_energy_eV_per_atom": -0.891, "energy_above_hull_meV_per_atom": 0, "cohesive_energy_eV_per_atom": 4.51, "band_gap_eV": 0.0, "states_at_fermi_level_per_eV_per_atom": 1.44, "unenhanced_sommerfeld_coefficient_mJ_per_K2_per_mol_of_atoms": 3.38, "density_g_per_cm3": 10.74, "volume_Å3_per_atom": 19.49, "magnetic_order": "ferromagnetic", "kind_of_order_is_decided_in_this_method": false, "formation_energy_with_spin_orbit_eV_per_atom": -0.9, "band_gap_with_spin_orbit_eV": 0.0, "states_at_fermi_level_with_spin_orbit_per_eV_per_atom": 2.2, "dimensions_of_bonding": 3, "is_polar": false, "nearest_neighbours_Å": {"Rh–Sb": 2.69, "Yb–Rh": 3.08}, "neighbours": {"Yb": "6 Rh at 3.08 Å and 6 Sb at 3.14 Å [distorted cuboctahedron]", "Rh1": "6 Sb at 2.78 Å [octahedron]", "Rh2": "4 Sb at 2.69 Å, 4 Rh at 3.08 Å and 4 Yb at 3.08 Å", "Sb": "5 Rh (4 at 2.69 and 1 at 2.78 Å), 4 Yb at 3.14 Å and 1 Sb at 3.17 Å"}, "lowest_mixture_of_other_formulas": [{"formula": "YbRhSb", "space_group": "Pnma", "share_of_atoms": 0.618, "formation_energy_eV_per_atom": -0.986, "structure_is_by_analogy": true}, {"formula": "YbRh6Sb4", "space_group": "P-6m2", "share_of_atoms": 0.324, "formation_energy_eV_per_atom": -0.621, "structure_is_by_analogy": true}, {"formula": "RhSb", "space_group": "Pnma", "share_of_atoms": 0.059, "formation_energy_eV_per_atom": -0.524, "structure_is_from": "the Materials Project"}], "energy_above_that_mixture_meV_per_atom": -50}, "measured": ["Measured at an unlisted temperature: a = 8.652 Å (Leithe-Jasper et al., Zeitschrift für Kristallographie - New Crystal Structures 221, 255, 2006; COD 8102949). The relaxed volume is 2.3% larger. In the measured cell, the relaxed fractional coordinates put every atom within 0.02 Å of its measured place.", "Measured: volume 19.05 Å³/atom (293 K, diffraction)."], "structure": {"cell": {"a": 8.719}, "sites": [["Yb", "8c", 0.25, 0.25, 0.25], ["Rh", "2a", 0, 0, 0], ["Rh", "12d", 0.25, 0, 0.5], ["Sb", "12e", 0.3183, 0, 0]], "relaxed_in": "r²SCAN", "before_relaxation": {"source": "a measured one from the Crystallography Open Database", "space_group": "Im-3m", "cell": {"a": 8.652}, "sites": [["Yb", "8c", 0.25, 0.25, 0.25], ["Rh", "2a", 0, 0, 0], ["Rh", "12d", 0.25, 0, 0.5], ["Sb", "12e", 0.3161, 0, 0]]}}, "notes_on_the_results": {"notes": ["The states at the Fermi level are averaged over about 0.1 eV. Its bands overlap so little that this average may be what gives it most of them, so they and the Sommerfeld coefficient are only rough.", "The relaxed crystal is itself among the listed phases, one from the Materials Project, and the Materials Project or the COD lists a sample in its space group.", "The magnetic order is undecided, since the lowest states are too close to rank with confidence. DFT often gives a metal weak moments that the real one lacks, so this one's may not be real.", "It has no gap, as the valence and conduction bands overlap, by at least 0.13 eV. r²SCAN puts ytterbium's filled 4f states too high, which often closes a gap, and then makes its magnetic order unreliable.", "Spin–orbit coupling's change in the states at the Fermi level is so large that it may come from a sharp peak in the density of states, and is then unreliable.", "Its moment on Yb probably comes from its 4f states lying too high, since divalent Yb has none."]}, "run_times": {"relaxation_and_ground_state": ["r²SCAN single point, 2 runs (17 atoms, spin-polarised): 39 s (3×3×3 k-mesh) and 1.7 min (6×6×6 k-mesh, light settings) on 4 vCPUs (AMD EPYC).", "r²SCAN single point, 5 runs (spin-polarised): from 50 s (34 atoms, 108 k-points, light settings) to 32 min (17 atoms, 7×7×7 k-mesh) on 16 vCPUs (AMD EPYC), summing to 42 min.", "r²SCAN single point (17 atoms, 7×7×7 k-mesh, spin-polarised): 12 min on 32 vCPUs (AMD EPYC).", "r²SCAN relaxation (17 atoms, 5×5×5 k-mesh, spin-polarised, 6 steps): 2.1 min on 16 vCPUs (AMD EPYC).", "r²SCAN single point (17 atoms, 6×6×6 k-mesh, light settings): 13 s on 4 vCPUs (AMD EPYC).", "r²SCAN single point (17 atoms, 6×6×6 k-mesh, spin-polarised, light settings): 29 s on 16 vCPUs (AMD EPYC).", "r²SCAN single point, with its SCF unconverged (17 atoms, 7×7×7 k-mesh, spin-polarised): 5.2 min on 16 vCPUs (AMD EPYC).", "r²SCAN single point with band energies (17 atoms, 7×7×7 k-mesh, bands at 47 k-points, spin-polarised): 76 s on 16 vCPUs (AMD EPYC).", "r²SCAN single point with density of states (17 atoms, 4×4×4 k-mesh, 8×8×8 k-mesh for the density of states, spin-polarised): 30 s on 16 vCPUs (AMD EPYC).", "r²SCAN+SOC single point with density of states (17 atoms, 4×4×4 k-mesh, 8×8×8 k-mesh for the density of states): 68 s on 16 vCPUs (AMD EPYC).", "Together these used 21 vCPU-hours."]}}